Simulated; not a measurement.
{"formula": "Rb2NaTiF6", "space_group": "Immm", "property": "magnetic ground state among collinear orders", "method": {"name": "r²SCAN+U (U = 1.4 eV on Ti)", "program": "dft", "known_error": "On oxides and halides with a U in our tests, it told rightly whether a magnet has a net moment or is an antiferromagnet in 158 of 184, missed measured ordered moments by 0.3 μB on average, and gave an order to 10 of 11 that really have none. Its competing phases and elements may have used one too. Put on one zero, their energies agreed within 0.13 meV per atom in nine of ten, but about one magnetic run in fifty ended in another state."}, "notes": ["The moments are spins alone, and a site's is that within a sphere whose radius is about 0.4 of its atom's shortest bond.", "In our tests on five chlorides and bromides, the gap in r²SCAN with a U was up to 1.5 eV too narrow. We have tested no fluoride, whose gap may be several eV too narrow.", "A U can give moments to a compound with one d electron that really has none, as it does the metal SrVO₃, and VO₂, whose ions really pair.", "With a U, an order of the d orbitals can distort a crystal far more than it really does."], "caution": "Some of these results are doubtful; see the notes after them.", "structure": {"cell": {"a": 5.943, "b": 6.047, "c": 8.558}, "sites": [["Rb", "4i", 0, 0, 0.2512], ["Na", "2b", 0, 0.5, 0.5], ["Ti", "2d", 0.5, 0, 0.5], ["F", "4j", 0.5, 0, 0.2653], ["F", "8n", 0.2294, 0.2649, 0]], "relaxed_in": "r²SCAN+U (U = 1.4 eV on Ti)", "starting_structure": "a calculated one from the Materials Project"}, "values": {"magnetic_order": "ferromagnetic", "kind_of_order_is_decided_in_this_method": false, "net_moment_μB_per_formula_unit": 1.0, "magnetisation_T": 0.076, "site_moments_μB": {"Ti": 0.72}}, "ground_state": {"method": "r²SCAN+U", "program": "dft", "energy_above_hull_meV_per_atom": 0}, "notes_on_the_results": {"notes": ["The lowest orders that were compared lie within 1 meV per magnetic atom of each other, so in this method the crystal would order only below about 10 K, if at all, unless other pairs of spins couple more strongly.", "The crystal's relaxation began in space group Fm-3m with 10 atoms in the primitive cell, and didn't keep that symmetry.", "The magnetic order is undecided, since the lowest states are too close to rank with confidence. One of them has opposed spins and no net moment, and the values are for another.", "This is the lowest state found from six collinear starts. With the full k-points, and relaxed only where that promised a gain, the best other state, in which the share of Ti–Ti pairs that are opposed is none at 5.94 Å, all at 6.02 Å and none at 6.05 Å, lies within 0.1 meV per Ti of it. The gap depends on the order: in r²SCAN+U and on the same k-points, another state, with opposed spins and no net moment, has a gap that is 0.05 eV wider.", "The electrons with a U may settle in several states, and this is the lowest that a search found in this cell. The orbitals with a U have less symmetry than the starting structure, and the atoms were free to follow. A run that starts from free atoms' orbitals, with high parallel spins, ends instead in a metal. Before DFT's relaxation, which may have begun from a structure that a learned potential had relaxed, that lies 66 meV per atom above the lowest state that a search of the orbitals finds."]}}